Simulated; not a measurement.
{"formula": "SrGaAlS4", "space_group": "P4/nbm", "property": "electronic permittivity and Born charges", "method": {"name": "HSE06 perturbation theory, with the ions held, on the structure from r²SCAN", "program": "dft", "known_error": "In our tests of HSE06 on 19 crystals without moments, the electronic permittivity was typically 2% from the measured one, and at worst 35% too low."}, "notes": ["The indices and the reflectance, at normal incidence, hold well below the gap and above the vibrations, and the polarisability is by Clausius and Mossotti's relation. A single permittivity is a mean over directions, and the single index and the reflectance follow from the mean electronic permittivity. The principal indices are listed lowest first, and the birefringence is their spread.", "Tensors have x along a and y in the plane of a and b, and a Born tensor is that of the atom at its site's listed position, with a row for each direction of the field.", "The structure's stability wasn't tested in HSE06.", "The remaining notes are on the crystal's structure and ground state.", "The gap in r²SCAN is typically 20 to 30% too narrow, by our tests."], "caution": "Some of these results are doubtful; see the notes after them.", "values": {"electronic_permittivity": 4.41, "refractive_index": 2.1, "principal_refractive_indices": [2.044, 2.044, 2.208], "birefringence": 0.164, "reflectance_below_the_gap": 0.126, "electronic_polarisability_Å3_per_formula_unit": 21.2, "electronic_permittivity_tensor": [[4.18, 0, 0], [0, 4.18, 0], [0, 0, 4.88]], "born_charges_e": [{"site": "Sr", "mean": 2.55, "tensor": [[2.86, 0, 0], [0, 2.86, 0], [0, 0, 1.92]]}, {"site": "Ga", "mean": 2.69, "tensor": [[2.12, 0, 0], [0, 2.12, 0], [0, 0, 3.84]]}, {"site": "Al", "mean": 2.24, "tensor": [[1.9, 0, 0], [0, 1.9, 0], [0, 0, 2.91]]}, {"site": "S", "mean": -1.87, "tensor": [[-1.72, 0.3, -0.26], [0.3, -1.72, 0.26], [-0.18, 0.18, -2.17]]}]}, "structure": {"origin_choice": 2, "cell": {"a": 7.487, "c": 5.948}, "sites": [["Sr", "2a", 0.25, 0.25, 0], ["Ga", "2d", 0.75, 0.25, 0.5], ["Al", "2c", 0.75, 0.25, 0], ["S", "8m", 0.0873, 0.9127, 0.2445]], "relaxed_in": "r²SCAN", "starting_structure": "a calculated one, made by putting other elements into a structure from the Materials Project or the Crystallography Open Database and relaxing it with the learned potential PET-OMat"}, "ground_state": {"method": "r²SCAN", "program": "dft", "energy_above_hull_meV_per_atom": 21, "magnetic_order": "none"}, "notes_on_the_results": {"notes": ["Those differ slightly, which adds to the error of any difference between the runs, and can by itself fail a check.", "The field's k-mesh was a little too coarse. So HSE06's response is corrected by two thirds of the change that r²SCAN shows from that mesh to a converged one, since HSE06's electronic permittivity changed by about that share in our tests. Uncorrected, the mean electronic permittivity is 4.30."]}, "run_times": {"this_property": ["HSE06 single point (14 atoms, 8 k-points): 10 s on 16 vCPUs (Intel Xeon).", "HSE06 DFPT permittivity and Born charges with their ground state (14 atoms, 8 k-points): 5.3 min on 16 vCPUs (Intel Xeon).", "r²SCAN DFPT permittivity and Born charges with their ground state (14 atoms, 8 k-points): 93 s on 4 vCPUs (Intel Xeon).", "r²SCAN DFPT permittivity and Born charges with their ground state (14 atoms, 36 k-points, further k-points of its own for the field's response): 14 s on 16 vCPUs (AMD EPYC).", "Together these used 97 vCPU-minutes."]}}